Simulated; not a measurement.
{"formula": "Cr5B3", "space_group": "I4/mcm", "property": "relaxed structure and ground state", "method": {"name": "vdW-DF2", "program": "VASP 6.6.1", "in_general": "The crystal is relaxed with density functional theory in VASP, a plane-wave PAW code, using vdW-DF2, a nonlocal van der Waals functional, with spin. DFT starts from a learned potential's guess (PET-MAD or PET-OMat) where that lies near the starting structure, and from the starting structure too where the guess goes far. A few collinear magnetic orders are tried wherever a moment survives, and the relaxation keeps the starting symmetry unless such an order lowers it. All this is at 0 K, for perfectly ordered crystals, without zero-point energy, spin–orbit coupling or a Hubbard U. VASP gives the energies, forces and stresses, and our own optimiser moves the atoms and the cell, with the stress corrected for the finite cutoff."}, "values": {"volume_Å3_per_atom": 9.58, "density_g_per_cm3": 6.33, "formation_energy_eV_per_atom": -0.273, "band_gap_eV": 0.0, "magnetic_order": "none"}, "structure": {"cell": {"a": 5.51, "c": 10.099}, "sites": [["Cr", "4c", 0, 0, 0], ["Cr", "16l", 0.1719, 0.6719, 0.146], ["B", "4a", 0, 0, 0.25], ["B", "8h", 0.3837, 0.8837, 0]], "relaxed_in": "vdW-DF2", "starting_structure": "a calculated one from the Materials Project", "before_relaxation": {"space_group": "I4/mcm", "cell": {"a": 5.41, "c": 9.864}, "sites": [["Cr", "4c", 0, 0, 0], ["Cr", "16l", 0.1711, 0.6711, 0.146], ["B", "4a", 0, 0, 0.25], ["B", "8h", 0.3819, 0.8819, 0]]}}, "notes_on_the_results": {"notes": ["Relaxed Cr₅B₃: space group I4/mcm, 16 atoms in the primitive cell, 9.58 Å³ per atom, 6.33 g/cm³", "Neighbours: Cr1 has 6 B (4 at 2.21 and 2 at 2.52 Å) and 8 Cr at 2.52 Å [CrB₆ octahedron, uneven bonds]. Cr2 has 5 B (2 at 2.19, 1 at 2.21 and 2 at 2.30 Å) and 11 Cr at 2.43 to 2.95 Å. B1 has 10 Cr (8 at 2.30 and 2 at 2.52 Å). B2 has 1 B at 1.81 Å and 8 Cr (4 at 2.19 and 4 at 2.21 Å).", "Formation energy: −0.273 eV per atom, from antiferromagnetic bcc Cr (space group Im-3m) and α-rhombohedral B (space group R-3m).", "Magnetism: no moments. No lower state came from starting with parallel or opposed spins.", "Band gap (vdW-DF2): none, so it is a metal. The density of states at the Fermi level, averaged over about 0.1 eV, is 0.83 per eV per atom."]}, "run_times": {"this_calculation": ["The learned potential PET-OMat, first guess at the structure, which DFT may not use (16 atoms): 9 s on 4 vCPUs (AMD EPYC).", "VASP, vdW-DF2 single point, 19 runs: from 45 s (16 atoms, 144 k-points, light settings) to 12 min (32 atoms, 72 k-points, spin-polarised, light settings) on 32 vCPUs, summing to 65 min.", "The learned potential PET-OMat, finite-difference Hessian to precondition DFT's relaxation, 2 runs (16 atoms): 9 to 10 s each on 4 vCPUs (AMD EPYC).", "VASP, vdW-DF2 relaxation, 2 runs (16 atoms): 3.5 min (147 k-points, 4 steps) and 3.6 min (288 k-points, 3 steps) on 32 vCPUs.", "VASP, vdW-DF2 single point with band energies (16 atoms, 288 k-points, bands at 90 k-points): 2.7 min on 32 vCPUs (AMD EPYC).", "Together these used 40 vCPU-hours."]}}